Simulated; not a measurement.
{"formula": "Co5GaAl2B2", "space_group": "P4/mbm", "property": "plasma frequency and Fermi velocity", "method": {"name": "r²SCAN", "program": "The DFT code and BoltzTraP2 26.3.1", "known_error": "In our tests on 28 metals, its plasma frequencies missed the measured ones by 13% in the median and were mostly too high, most of all in the magnets Fe and FeSn, at 1.7 and 2.6 times the measured."}, "notes": ["BoltzTraP2 interpolated the bands from 1188 irreducible k-points. The sums over the Fermi surface are at 300 K, without spin–orbit coupling. The plasma frequency is Drude's, unscreened. All electrons are taken to have one mean free path λ, which isn't calculated. Correlations that make electrons heavier are left out.", "These are the figures of the magnetic order that is given, and can change much with that order.", "The remaining notes are on the crystal's structure and ground state.", "r²SCAN puts the magnetic metals Cr, Fe and Co too low in energy beside many of their compounds, so one that has been made can seem unstable, most of all where that element is among its competing phases."], "caution": "The crystal's structure or ground state is in some doubt; see the notes after the results.", "values": {"plasma_frequency_eV": 1.95, "rms_fermi_velocity_1e5_m_per_s": 3.26, "resistivity_times_mean_free_path_1e-16_ohm_m2": 45.3, "lowest_plasma_frequency_eV": 1.57, "highest_plasma_frequency_eV": 2.55, "resistivity_times_mean_free_path_along_best_axis_1e-16_ohm_m2": 27.0, "resistivity_times_mean_free_path_along_worst_axis_1e-16_ohm_m2": 68.4}, "structure": {"cell": {"a": 8.484, "c": 2.789}, "sites": [["Co", "2c", 0, 0.5, 0.5], ["Co", "8j", 0.0721, 0.2172, 0.5], ["Ga", "2a", 0, 0, 0], ["Al", "4g", 0.175, 0.675, 0], ["B", "4g", 0.3762, 0.8762, 0]], "relaxed_in": "r²SCAN", "starting_structure": "a calculated one from the Alexandria database"}, "ground_state": {"method": "r²SCAN", "program": "dft", "energy_above_hull_meV_per_atom": 18, "magnetic_order": "antiferromagnetic"}, "notes_on_the_results": {"notes": ["The plasma frequency is 1.57 eV in the ab plane and 2.55 along c, with a root mean square of 1.95. On their own k-mesh, these sums have 0.14 states per eV and atom at the Fermi level.", "The resistivity times λ is 68.4 × 10⁻¹⁶ Ω m² in the ab plane and 27.0 along c, with a harmonic mean of 45.3.", "The remaining notes are on the crystal's structure and ground state.", "DFT often gives a metal weak moments that the real one lacks, so this one's may not be real."]}, "run_times": {"this_property": ["r²SCAN single point with band energies, 10 runs (20 atoms, 450 k-points, spin-polarised): from 25 s (bands at 78 k-points) to 66 s (bands at 320 k-points) on 16 vCPUs (AMD EPYC), summing to 8.2 min.", "BoltzTraP2, band interpolation and Boltzmann transport, 4 runs (20 atoms): from 7 s (18 bands, 78 irreducible k-points) to 16 s (20 bands, 1,188 irreducible k-points) on 4 vCPUs (AMD EPYC), summing to 38 s.", "Together these used 2.2 vCPU-hours."]}}